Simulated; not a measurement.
{"formula": "TiVCr", "space_group": "I4mm", "property": "optical response and colour of a metal", "method": {"name": "r²SCAN", "program": "dft", "known_error": "In our tests on 21 metals, its reflectance near 633 nm missed the measured one by 4 percentage points in the median, but by 19 to 28 in copper, TiN and AuAl₂, and in an earlier test by 38 in VN."}, "notes": ["The spectrum is that of independent particles, without local fields or spin–orbit coupling. The free electrons' damping isn't calculated, but taken as 0.1 eV. The transitions between bands are smeared by 0.1 eV, and their lifetimes, which would smooth peaks and dips, are left out.", "A reflectance is a flat surface's at normal incidence, and the colour is that of its mirror reflection in daylight. They and ε are means over polarisations. The film is free-standing and has that mean ε, and the sunlight is AM1.5G. The sphere is far smaller than the wavelength, and a value for a range is a mean over photon energy. The dip is the lowest clear local minimum from 390 to 750 nm, and its place is only rough.", "These are the figures of the magnetic order that is given, and can change much with that order. The plasma energy and colour can be far off if the moments are false.", "The lowest plasmon is taken as the first energy at which ε₁ rises through zero with an ε₂ under 2, or under 5 if that zero is sharp. The strongest peak of energy loss can lie far higher. Over 8 eV ε₁ often grazes zero, so the plasmon can be many eV wide, and another zero could have counted. Its energy hasn't been tested against measurement.", "The remaining notes are on the crystal's structure and ground state.", "r²SCAN puts the magnetic metals Cr, Fe and Co too low in energy beside many of their compounds, so one that has been made can seem unstable, most of all where that element is among its competing phases.", "r²SCAN can give a metal moments that are too large, or that the real one lacks, and can choose the wrong order."], "structure": {"cell": {"a": 3.052, "c": 9.322}, "sites": [["Ti", "2a", 0, 0, 0], ["V", "2a", 0, 0, 0.3139], ["Cr", "2a", 0, 0, 0.6747]], "relaxed_in": "r²SCAN", "starting_structure": "a calculated one from the Alexandria database"}, "values": {"unscreened_plasma_energy_of_free_electrons_eV": 3.98, "least_unscreened_plasma_energy_over_polarisations_eV": 2.8, "polarisation_of_plasmon_and_onset": "across c", "lowest_plasmon_eV": 9.63, "interband_onset_eV": null, "reflectance_percent": {"450 nm": 52, "550 nm": 52, "633 nm": 53, "650 nm": 54}, "permittivity_at_633_nm": {"ε1": 5.9, "ε2": 24}, "dip_in_reflectance": {"wavelength_nm": 490, "reflectance_percent": 50}, "interband_ε2": {"0.5 eV": 35, "0.75 eV": 47, "1 eV": 27, "1.25 eV": 23, "1.5 eV": 29, "2 eV": 24, "3 eV": 24, "5 eV": 8.7}, "colour_CIELAB": {"L*": 77, "a*": 2, "b*": 1, "C*": 2}, "sunlight_absorbed_by_an_opaque_piece_percent": 44, "daylight_through_a_10_nm_film_percent": 20, "width_of_hyperbolic_range_eV": 0.0, "absorption_of_a_small_sphere_in_water_um2_per_um3": {"400 to 700 nm": 9.8, "700 to 1350 nm": 4.5}, "mean_interband_ε2_from_800_to_2500_nm": 32}, "ground_state": {"method": "r²SCAN", "program": "dft", "energy_above_hull_meV_per_atom": 60, "magnetic_order": "antiferromagnetic"}, "notes_on_the_results": {"notes": ["The free electrons' plasma energy is 3.98 eV (4.4 across c and 2.8 along c). The plasmon is given for light polarised across c, where the crystal conducts best. That polarisation's ε₁ first rises through zero at 1.10 eV, but with an ε₂ of 20 that is too damped to count as a plasmon. The lowest zero that is sharp, or has little loss, is the plasmon at 9.63 eV.", "Up to 8 eV, the mean ε₂ of the transitions between bands has local peaks of 29 at 1.6 eV, 26 at 3.5 eV and 4.5 at 7.4 eV. For light polarised across c, the ε₂ of the transitions between bands is already over 1 at 0.3 eV, the lowest energy that is looked at, so no onset is given. A clear window, in which it stays under 1 just above the plasmon, is looked for only where the plasmon lies under 5 eV.", "At 633 nm, depending on the polarisation, it reflects 52% across c and 56% along c, a contrast of 4 points.", "Between 0.5 and 5 eV, a small sphere of it in water absorbs with its most prominent peak at 1.12 eV, where its cross-section for each volume is 5.0 μm² per μm³ and ε is 1.7 + 20i for the polarisation that absorbs most. By 5 eV that cross-section has risen further, to 42. The sphere's plasmon needs ε₁ near −3.5 and a small ε₂.", "From 0.36 eV to 1.09 eV, ε₁ is negative for one polarisation and positive for another, and that is the widest of several such stretches. But to count as hyperbolic it has to be larger in size than ε₂ in both, and no such range is 0.05 eV wide. Within that stretch it comes nearest at 0.54 eV, where ε is −31 + 46i across c and 28 + 45i along c.", "The remaining notes are on the crystal's structure and ground state.", "The crystal's relaxation began in space group Cm with 3 atoms in the primitive cell, and ended within 0.03 Å of the higher symmetry of space group I4mm."]}, "run_times": {"this_property": ["r²SCAN single point with independent-particle optics (6 atoms, 1,014 k-points, 507-point k-mesh for the optics, 99 bands, k·p interpolation between the k-points, spin-polarised): 2.8 min on 4 vCPUs (Intel Xeon)."]}}